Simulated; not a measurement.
{"formula": "Hf3Fe2In3", "space_group": "P-62m", "property": "magnetic ordering temperature, exchange couplings and magnons", "method": {"name": "r²SCAN linear response, with a classical Monte Carlo", "program": "The DFT code and UppASD 6.0.2"}, "notes": ["The spins are turned slightly, with all the electrons free to relax, and the energy is mapped on E = −Σ J e·e over pairs of unit vectors, so a positive J favours parallel spins.", "The Curie–Weiss temperature is much rougher than an ordering temperature, and can have the wrong sign where couplings compete.", "A coupling's neighbours are the number of such pairs that an atom of its first site has, on average.", "The values leave out spin–orbit coupling.", "The remaining notes are on the crystal's structure and ground state.", "r²SCAN puts the magnetic metals Cr, Fe and Co too low in energy beside many of their compounds, so one that has been made can seem unstable, most of all where that element is among its competing phases.", "r²SCAN can give a metal moments that are too large, or that the real one lacks, and can choose the wrong order."], "caution": "Some of these results are doubtful; see the notes after them.", "values": {"curie_temperature_K": 449, "mean_field_temperature_K": 592, "curie_weiss_temperature_K": 592, "model_keeps_the_order": true, "magnon_bandwidth_meV": 363, "mean_spins_with_what_they_induce_μB": {"Fe": 1.25}, "chief_couplings": [{"pair": "Fe–Fe", "distance_Å": 3.32, "neighbours": 2, "J_meV": 12.4}, {"pair": "Fe–Fe", "distance_Å": 4.19, "neighbours": 3, "J_meV": 2.1}, {"pair": "Fe–Fe", "distance_Å": 5.35, "neighbours": 6, "J_meV": 15.2}, {"pair": "Fe–Fe", "distance_Å": 6.64, "neighbours": 2, "J_meV": 18.0}, {"pair": "Fe–Fe", "distance_Å": 7.26, "neighbours": 6, "J_meV": 2.0}, {"pair": "Fe–Fe", "distance_Å": 7.99, "neighbours": 12, "J_meV": -0.6}, {"pair": "Fe–Fe", "distance_Å": 13.29, "neighbours": 2, "J_meV": 1.3}]}, "structure": {"cell": {"a": 7.265, "c": 3.322}, "sites": [["Hf", "3f", 0.4231, 0, 0], ["Fe", "2d", "1/3", "2/3", 0.5], ["In", "3g", 0.7641, 0, 0.5]], "relaxed_in": "r²SCAN", "starting_structure": "a calculated one from the Alexandria database"}, "ground_state": {"method": "r²SCAN", "program": "dft", "energy_above_hull_meV_per_atom": 83, "magnetic_order": "ferromagnetic"}, "notes_on_the_results": {"notes": ["In this calculation it is a metal. The moment on Hf (0.44 μB) counts as induced, and not as a spin. Induced moments are by Hirshfeld's partitioning.", "All of one atom's couplings add up to: Fe +153 meV. The model fades them out between 12 and 24 Å, and each sum is of the faded ones, though the chief couplings are given whole.", "In the model this order is stable against every small turn, so no spiral, canting or other order lies lower.", "The magnons are from linear spin-wave theory without anisotropy, and the stiffness D of ħω = Dq² is 687 meV Å², the geometric mean of three principal values that run from 380 to 2200. That is an exchange stiffness A of 4.5 pJ/m. But the long waves depend too much on distant couplings for that to be given as a value. The higher magnons would be broadened by the electrons' spin flips.", "The response is on a k-mesh of 735 points, with a smearing of 0.1 eV.", "A metal's distant couplings converge slowly. In our test on 142 metals of up to 16 atoms, by the force theorem, a k-mesh 1.5 times as fine, with the couplings faded out by 36 Å, changed the mean-field temperature by a median 1%. It changed those stiffnesses and magnon speeds that we would give as values by a median 3%, and one in ten by over 14%, and it reversed the order's stability against small turns in 9 of the metals."]}, "run_times": {"this_property": ["r²SCAN single point (8 atoms, 128 k-points, spin-polarised, light settings): 26 s on 4 vCPUs (Intel Xeon).", "r²SCAN single point with exchange couplings (8 atoms, 735 k-points, spin-polarised): 13 min on 16 vCPUs (Intel Xeon).", "UppASD, classical Heisenberg Monte Carlo temperature scan with the model's ground state and spin waves (2 spins and 770 couplings per cell, supercells of some thousands of spins): 5.2 min on 2 vCPUs (AMD EPYC).", "Together these used 3.7 vCPU-hours."]}}